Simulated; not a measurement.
{"material": "amorphous SiO₂/largely crystalline HfO₂ with an oxide layer of 75% P and 25% Ta", "family": "dipole layers between amorphous silica and largely crystalline hafnia", "design": {"dopant": "Ta", "codopant": "P", "share": 75}, "added_cations_1e14_per_cm2": {"P": 5.44, "Ta": 1.81}, "method": "Learned potentials made this structure. NEP89 quenched the two films, and PET-MAD relaxed them, and then, with every mass set to 25 u, melted the middle of the stack at 5000 K, held it at 3200 K for 4.5 ps, cooled it to 1400 K in 9 ps and then to 100 K, and relaxed it. r²SCAN at 500 eV (PAW, Γ point, dipole correction) then relaxed it for up to 12 steps, towards 0.12 eV/Å. Atoms tagged 0 stayed where the potentials put them, and those tagged 2 moved as one body. The undoped stacks' and crystalline oxides' values were calculated beforehand in the DFT code, with the same PAW files. A threshold shift is the vacuum step of a blank, which is the same stack with a layer of HfO₂, less this stack's. In trials with P alone, no chain of bonds joined the silica to the hafnia in 3 of 16 cells. The shift of such a cell is that of two separate faces with the oxide between them, and not of a bonded gate stack.", "check_against_measurements": "This method missed its check: for six elements, differences between mean shifts were 0.32 V off, where 0.25 was allowed and predicting no change gives 0.44. That supports a large change's direction, and not its size. The other quantities are unchecked.", "limits": "There is no silicon channel, gate metal or fixed charge, and the layer was put at the interface by hand. The potentials have no explicit long-range electrostatics. PET-MAD's energies favour large dipoles more than r²SCAN's do, so it probably exaggerates differences between layers. The slab's free faces can set its gap. The melt's height is fixed by an assumed volume for each oxide, which the added thickness mostly repeats.", "note": "This is one small glass. Its step scatters from glass to glass by 0.6 to 1.2 V, depending on the layer, so only the mean of many is a prediction. A state's shares are as the DFT code divides it among the atoms, and another division would give other shares.", "zero_of_the_shifts": "The blank only adds HfO₂ to HfO₂, which should shift nothing, yet its vacuum step lies 0.26 ± 0.05 V from that of the stack with no layer, for an unknown cause. So the zero of these shifts is unsure by about that much, and those from the blank were mostly more negative than the measured ones.", "r2SCAN": {"vacuum_step_hafnia_less_silica_eV": -0.024, "slab_gap_eV": 3.886, "highest_filled_state_shares": {"O": 0.94, "Si": 0.0, "Hf": 0.05, "P": 0.0, "Ta": 0.0}, "lowest_empty_state_shares": {"O": 0.63, "Si": 0.23, "Hf": 0.12, "P": 0.01, "Ta": 0.01}, "threshold_shift_V": -1.979, "largest_force_left_eV_per_angstrom": 0.114, "dopants": {"P": {"effective_coordination_number": 3.93, "oxygen_bond_angstrom": 1.532, "share_of_its_oxygens_on_Si": 0.22, "share_of_its_oxygens_on_Hf": 0.43}, "Ta": {"effective_coordination_number": 4.8, "oxygen_bond_angstrom": 1.927, "share_of_its_oxygens_on_Si": 0.09, "share_of_its_oxygens_on_Hf": 0.27}}, "Si_O_Si_bridges": 43, "oxygens_on_one_Si": 11, "O_O_bonds": 0}, "structure_from_the_learned_potentials": {"cell_angstrom": [10.5, 10.5, 31.0], "elements": "O O Si O Si Si Si O O O O Si O O O O O O O Si O Si O Si O Si Si O O Si O Si O O O O O Si O O Si O Si Si O O Si O O O O Si Si O O O Si O Si O O O O O O O O Si O Si Si O Hf O O Hf O Hf O O Hf O Hf O O O O O Hf Hf O O Hf O O O O Hf O O Hf O O O O O O O Hf Hf O O O O Hf O Hf O Hf Hf O O Hf Hf Hf O O Hf O O Hf O Hf O O O O Hf O Hf O O O O O O O O O O P O P Ta P O O O O O O P Ta O P O O O O O P O", "tags": "0111000110110110100101010110110110111100010001011111101100011000100111012211111112222121122112112121121111221221212222211222112122222111221121211111111111111111111111111111", "positions_angstrom": [[1.367, 3.552, 9.301], [10.205, 4.33, 10.982], [6.706, 5.118, 9.761], [2.489, 6.592, 13.568], [2.68, 0.043, 7.506], [1.785, 3.06, 7.805], [7.221, 2.867, 6.19], [4.28, 0.174, 15.418], [6.895, 8.33, 11.581], [1.906, 1.447, 7.738], [7.065, 0.566, 11.734], [3.935, 8.812, 12.578], [5.672, 4.278, 8.893], [7.414, 9.405, 17.467], [4.919, 7.622, 12.952], [3.459, 10.0, 8.852], [1.94, 3.868, 13.948], [0.466, 3.497, 6.88], [2.461, 7.602, 8.832], [1.763, 2.34, 13.411], [6.526, 1.433, 5.789], [1.523, 7.95, 13.691], [8.234, 2.994, 7.542], [7.542, 9.687, 10.921], [9.153, 5.465, 6.812], [6.062, 6.944, 12.035], [7.263, 1.456, 13.092], [6.089, 9.77, 7.023], [9.116, 9.592, 11.248], [7.583, 3.468, 18.881], [8.081, 5.749, 9.131], [10.369, 8.62, 11.001], [1.43, 2.392, 11.809], [5.876, 3.805, 6.403], [0.638, 1.491, 14.167], [9.948, 7.041, 10.804], [5.881, 6.283, 10.553], [1.205, 3.72, 10.861], [10.291, 7.312, 8.125], [7.688, 7.738, 7.6], [4.943, 3.433, 7.714], [8.517, 0.882, 13.912], [8.811, 6.591, 7.933], [9.366, 3.856, 6.66], [3.839, 0.305, 6.358], [3.645, 8.615, 11.004], [5.399, 0.698, 6.755], [2.222, 4.823, 11.533], [8.415, 5.584, 12.397], [6.122, 5.518, 12.921], [3.279, 1.677, 13.679], [9.843, 5.72, 11.733], [7.246, 4.472, 12.384], [5.242, 8.067, 8.813], [7.112, 4.006, 10.855], [0.281, 5.745, 13.05], [3.756, 8.474, 9.384], [8.5, 3.417, 5.27], [6.584, 8.789, 8.19], [5.824, 1.486, 14.0], [8.48, 7.663, 14.603], [1.533, 9.385, 7.21], [3.312, 3.668, 7.503], [7.314, 9.8, 9.239], [7.722, 1.886, 18.434], [0.505, 9.265, 9.602], [5.182, 1.82, 7.945], [9.678, 1.415, 14.931], [7.47, 3.06, 13.101], [1.822, 5.232, 13.069], [1.046, 8.33, 8.388], [0.746, 8.501, 12.355], [8.474, 9.664, 24.195], [4.976, 0.6, 25.722], [4.052, 6.728, 20.238], [8.775, 0.316, 18.069], [0.108, 1.001, 19.012], [5.301, 5.109, 20.515], [8.619, 9.667, 22.177], [5.002, 9.064, 21.994], [8.298, 5.758, 20.448], [10.222, 5.532, 23.914], [1.47, 4.413, 24.199], [3.224, 0.276, 23.911], [3.222, 5.523, 23.904], [6.483, 6.449, 21.359], [10.224, 0.281, 23.903], [3.968, 5.525, 17.713], [2.881, 2.88, 21.389], [6.724, 6.999, 25.296], [1.472, 0.598, 25.724], [6.558, 3.09, 20.33], [4.508, 0.261, 19.98], [1.47, 3.04, 25.673], [8.856, 9.918, 19.773], [6.883, 5.045, 19.119], [4.969, 3.042, 25.677], [7.047, 8.544, 21.433], [3.222, 2.998, 23.717], [3.425, 9.1, 19.773], [6.728, 1.77, 21.725], [8.471, 5.852, 25.73], [1.77, 6.735, 21.791], [1.192, 3.413, 19.802], [1.464, 4.161, 22.142], [8.821, 1.717, 21.528], [10.223, 8.255, 23.716], [6.723, 8.253, 23.713], [3.676, 7.424, 18.325], [10.224, 7.002, 25.302], [4.973, 5.85, 25.718], [10.05, 6.548, 19.553], [10.224, 3.005, 23.716], [8.712, 4.56, 22.072], [3.224, 6.997, 25.292], [3.223, 8.249, 23.708], [10.225, 1.748, 25.297], [6.725, 0.28, 23.906], [6.724, 1.746, 25.301], [10.159, 0.197, 21.056], [6.462, 0.078, 20.615], [8.474, 0.598, 25.723], [1.473, 9.663, 24.195], [3.224, 1.746, 25.301], [0.145, 7.705, 21.783], [4.615, 4.201, 22.084], [8.473, 8.294, 25.669], [3.213, 8.089, 21.568], [4.972, 8.291, 25.666], [8.475, 3.04, 25.671], [4.973, 4.408, 24.198], [6.724, 5.528, 23.907], [8.474, 4.415, 24.201], [1.346, 9.403, 22.073], [9.011, 3.884, 19.709], [8.719, 7.259, 21.721], [1.476, 8.292, 25.668], [4.975, 9.662, 24.195], [4.572, 1.544, 21.587], [10.231, 3.287, 21.421], [1.475, 5.851, 25.725], [9.272, 3.005, 15.224], [6.718, 3.001, 23.72], [1.658, 7.078, 18.353], [4.654, 0.298, 17.9], [2.746, 9.028, 13.646], [1.043, 1.642, 21.615], [2.882, 1.501, 19.634], [7.937, 6.984, 17.167], [8.182, 4.006, 17.268], [9.48, 3.869, 16.512], [10.116, 8.286, 17.607], [3.561, 10.419, 16.908], [1.485, 2.21, 18.442], [4.027, 4.003, 18.026], [3.276, 8.935, 16.901], [9.88, 5.281, 15.985], [5.319, 3.351, 17.7], [5.592, 7.755, 17.758], [2.782, 3.353, 17.404], [0.666, 7.851, 15.032], [4.471, 0.774, 14.024], [9.515, 7.204, 15.899], [0.571, 8.7, 19.937], [0.335, 7.665, 18.815], [3.79, 3.963, 19.617], [4.665, 10.264, 12.878], [9.7, 0.55, 16.245], [2.322, 0.771, 16.994], [0.123, 3.203, 17.26], [7.082, 7.992, 17.944], [7.374, 7.801, 19.454]]}, "structure_after_r2SCAN": {"cell_angstrom": [10.5, 10.5, 31.0], "elements": "O O Si O Si Si Si O O O O Si O O O O O O O Si O Si O Si O Si Si O O Si O Si O O O O O Si O O Si O Si Si O O Si O O O O Si Si O O O Si O Si O O O O O O O O Si O Si Si O Hf O O Hf O Hf O O Hf O Hf O O O O O Hf Hf O O Hf O O O O Hf O O Hf O O O O O O O Hf Hf O O O O Hf O Hf O Hf Hf O O Hf Hf Hf O O Hf O O Hf O Hf O O O O Hf O Hf O O O O O O O O O O P O P Ta P O O O O O O P Ta O P O O O O O P O", "tags": "0111000110110110100101010110110110111100010001011111101100011000100111012211111112222121122112112121121111221221212222211222112122222111221121211111111111111111111111111111", "positions_angstrom": [[1.367, 3.552, 9.301], [10.353, 4.321, 11.082], [6.697, 5.14, 9.77], [2.667, 6.785, 13.443], [2.68, 0.043, 7.506], [1.785, 3.06, 7.805], [7.221, 2.867, 6.19], [4.526, 0.218, 15.276], [6.975, 8.354, 11.525], [1.906, 1.447, 7.738], [7.228, 0.639, 11.655], [4.078, 8.928, 12.534], [5.672, 4.278, 8.893], [7.666, 9.599, 17.207], [5.052, 7.747, 12.961], [3.459, 10.0, 8.852], [2.293, 4.042, 13.85], [0.466, 3.497, 6.88], [2.461, 7.602, 8.832], [2.162, 2.499, 13.353], [6.526, 1.433, 5.789], [1.701, 8.13, 13.632], [8.234, 2.994, 7.542], [7.62, 9.716, 10.895], [9.153, 5.465, 6.812], [6.133, 7.007, 12.023], [7.551, 1.516, 12.995], [6.089, 9.77, 7.023], [9.176, 9.581, 11.237], [7.941, 3.642, 18.624], [8.081, 5.749, 9.131], [10.434, 8.627, 11.015], [1.813, 2.509, 11.754], [5.876, 3.805, 6.403], [1.05, 1.623, 14.085], [10.078, 7.035, 10.825], [5.881, 6.31, 10.558], [1.375, 3.806, 10.858], [10.291, 7.312, 8.125], [7.688, 7.738, 7.6], [4.943, 3.433, 7.714], [8.938, 1.027, 13.632], [8.811, 6.591, 7.933], [9.366, 3.856, 6.66], [3.839, 0.305, 6.358], [3.711, 8.627, 10.992], [5.399, 0.698, 6.755], [2.338, 5.011, 11.423], [8.556, 5.599, 12.412], [6.253, 5.612, 12.924], [3.699, 1.893, 13.6], [9.993, 5.735, 11.789], [7.355, 4.54, 12.392], [5.242, 8.067, 8.813], [7.138, 4.06, 10.87], [0.465, 5.82, 13.07], [3.756, 8.474, 9.384], [8.5, 3.417, 5.27], [6.584, 8.789, 8.19], [6.195, 1.396, 13.984], [8.807, 7.749, 14.287], [1.533, 9.385, 7.21], [3.312, 3.668, 7.503], [7.314, 9.8, 9.239], [8.031, 2.06, 18.181], [0.505, 9.265, 9.602], [5.182, 1.82, 7.945], [10.037, 1.561, 14.728], [7.602, 3.126, 13.073], [2.03, 5.396, 12.995], [1.046, 8.33, 8.388], [0.875, 8.614, 12.312], [8.86, 9.851, 23.929], [5.362, 0.786, 25.456], [4.326, 6.823, 19.994], [9.062, 0.476, 17.848], [0.416, 1.16, 18.766], [5.652, 5.263, 20.235], [9.041, 9.815, 21.918], [5.337, 9.278, 21.647], [8.628, 5.909, 20.199], [10.607, 5.719, 23.647], [1.855, 4.6, 23.933], [3.61, 0.463, 23.644], [3.608, 5.71, 23.638], [6.796, 6.645, 21.056], [10.61, 0.468, 23.636], [4.24, 5.666, 17.448], [3.255, 3.046, 21.149], [7.109, 7.186, 25.029], [1.857, 0.785, 25.457], [6.923, 3.293, 20.084], [4.843, 0.331, 19.867], [1.855, 3.227, 25.407], [9.141, 10.083, 19.544], [7.236, 5.214, 18.829], [5.354, 3.228, 25.411], [7.439, 8.744, 21.136], [3.607, 3.184, 23.451], [3.672, 9.205, 19.557], [7.093, 1.979, 21.483], [8.856, 6.039, 25.463], [2.066, 6.892, 21.552], [1.545, 3.596, 19.546], [1.851, 4.322, 21.88], [9.177, 1.89, 21.283], [10.608, 8.442, 23.45], [7.108, 8.44, 23.446], [3.917, 7.538, 18.117], [10.609, 7.189, 25.035], [5.359, 6.037, 25.452], [10.332, 6.673, 19.265], [10.61, 3.192, 23.449], [9.095, 4.741, 21.814], [3.61, 7.184, 25.026], [3.609, 8.436, 23.442], [10.61, 1.935, 25.031], [7.11, 0.467, 23.639], [7.11, 1.933, 25.034], [10.52, 0.361, 20.787], [6.829, 0.289, 20.367], [8.86, 0.785, 25.457], [1.859, 9.85, 23.928], [3.609, 1.933, 25.035], [0.461, 7.886, 21.542], [5.01, 4.373, 21.82], [8.858, 8.48, 25.402], [3.545, 8.193, 21.331], [5.358, 8.478, 25.4], [8.861, 3.227, 25.405], [5.358, 4.595, 23.932], [7.11, 5.715, 23.641], [8.859, 4.602, 23.934], [1.71, 9.56, 21.798], [9.363, 4.04, 19.448], [9.038, 7.426, 21.446], [1.861, 8.479, 25.401], [5.36, 9.849, 23.928], [4.943, 1.712, 21.372], [10.6, 3.454, 21.162], [1.861, 6.038, 25.458], [9.626, 3.156, 14.968], [7.104, 3.188, 23.454], [1.898, 7.229, 18.049], [4.93, 0.358, 17.753], [2.893, 9.232, 13.571], [1.391, 1.809, 21.351], [3.228, 1.623, 19.436], [8.108, 7.177, 16.844], [8.527, 4.151, 17.006], [9.837, 4.005, 16.274], [10.313, 8.447, 17.387], [3.828, 10.505, 16.772], [1.847, 2.344, 18.245], [4.352, 4.144, 17.751], [3.498, 9.036, 16.715], [10.216, 5.429, 15.778], [5.642, 3.527, 17.37], [5.827, 7.958, 17.576], [3.108, 3.464, 17.156], [0.909, 8.041, 14.993], [4.777, 0.847, 13.923], [9.725, 7.32, 15.686], [0.846, 8.844, 19.668], [0.589, 7.813, 18.55], [4.161, 4.085, 19.345], [4.841, 10.38, 12.722], [9.971, 0.674, 16.018], [2.614, 0.888, 16.827], [0.465, 3.324, 17.01], [7.321, 8.192, 17.691], [7.703, 7.98, 19.168]]}, "run_times": ["melt and quench of 2 cells with the learned potential PET-MAD, 64 runs (172 atoms): 2,113 to 5,304 s each on 4 vCPUs (AMD EPYC, Intel Xeon).", "r²SCAN relaxation, 128 runs (172 atoms): 117 to 1,075 s each on 16 vCPUs (AMD EPYC, Intel Xeon).", "HSE06 single point, 4 runs (172 atoms): 440 to 732 s each on 16 vCPUs (AMD EPYC, Intel Xeon)."]}